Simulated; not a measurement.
{"material": "amorphous Nb₇₁La₂₉ oxide", "nominal_atomic_percent": {"La": 9.03, "Nb": 22.12, "O": 68.85}, "how_its_cells_were_made": "The learned potential PET-MAD-S 1.6 cooled 6 melts of about 100 atoms (starting temperature 3600 to 4000 K) at 79 to 89 K/ps, with its pressure corrected to DFT's, to 45% of their starting temperature, and then to 300 K in a few ps. VASP, in r²SCAN+rVV10 without spin, then relaxed each glass's atoms and volume at 0 K. Springs kept the hot anions from pairing. So fast a quench leaves more disorder than a real glass has, and the composition may really crystallise or unmix.", "cell": "Number 1 of 6. One cell's values scatter about the glass's.", "atoms_in_the_cell": {"La": 9, "Nb": 23, "O": 71}, "structure": {"method": "A learned potential's quench, last relaxed in r²SCAN+rVV10 by our DFT code.", "cubic_cell_side_angstrom": 11.298, "positions_angstrom": {"La": [[5.58, 10.16, 9.98], [5.9, 0.52, 2.18], [1.1, 3.23, 6.18], [4.97, 3.8, 6.27], [2.35, 11.07, 4.51], [6.8, 10.46, 5.7], [2.54, 6.06, 0.96], [1.82, 0.28, 10.7], [8.9, 5.61, 0.35]], "Nb": [[3.86, 0.64, 7.35], [10.27, 10.09, 4.15], [0.54, 10.03, 7.68], [9.45, 7.44, 6.29], [11.11, 5.4, 3.19], [8.47, 1.94, 4.7], [5.59, 4.28, 1.04], [1.7, 6.68, 5.85], [2.86, 7.95, 9.15], [6.81, 8.34, 2.26], [11.28, 8.64, 1.52], [3.79, 9.29, 1.47], [2.77, 2.9, 3.16], [4.96, 6.9, 4.43], [7.6, 5.0, 3.89], [5.54, 5.14, 9.38], [7.29, 1.32, 8.42], [8.86, 4.28, 6.84], [0.51, 3.28, 0.74], [10.65, 2.38, 9.31], [9.48, 0.07, 11.19], [5.68, 7.56, 7.43], [8.43, 8.49, 9.04]], "O": [[1.59, 9.53, 9.24], [9.79, 3.4, 5.36], [0.54, 5.15, 4.9], [7.65, 8.08, 7.13], [5.7, 1.47, 7.26], [3.95, 1.49, 3.29], [2.04, 11.08, 7.02], [8.36, 5.91, 5.53], [8.38, 1.18, 6.4], [1.36, 4.33, 2.41], [3.96, 4.25, 2.05], [7.28, 10.7, 8.12], [11.07, 0.06, 8.62], [9.77, 5.87, 7.45], [3.81, 8.55, 10.68], [9.0, 9.05, 5.18], [5.61, 5.09, 4.21], [10.93, 1.46, 0.02], [5.79, 9.54, 1.02], [0.64, 6.94, 2.75], [6.95, 5.18, 1.96], [4.34, 6.64, 8.72], [1.87, 8.07, 7.15], [10.81, 7.24, 0.52], [1.85, 2.04, 1.33], [2.1, 5.31, 6.92], [3.75, 10.99, 0.66], [4.41, 10.95, 5.85], [6.82, 1.16, 4.27], [10.49, 3.29, 7.68], [0.02, 10.3, 5.75], [3.91, 10.01, 3.14], [6.85, 4.6, 10.68], [3.75, 0.2, 9.16], [11.13, 7.46, 5.5], [8.57, 9.88, 10.34], [2.01, 8.62, 1.28], [0.65, 9.96, 3.23], [6.89, 7.1, 3.73], [9.27, 5.87, 3.17], [4.78, 7.58, 2.38], [5.57, 8.35, 5.52], [9.61, 0.55, 3.93], [6.58, 8.06, 9.32], [4.77, 3.71, 8.67], [10.35, 3.78, 10.47], [10.39, 4.2, 1.71], [1.4, 1.94, 4.19], [2.97, 7.05, 4.46], [9.04, 7.01, 9.74], [7.9, 3.26, 8.12], [10.09, 8.71, 7.77], [9.77, 8.92, 2.65], [3.13, 3.89, 4.68], [11.02, 10.19, 0.38], [5.85, 2.51, 1.03], [4.6, 9.01, 7.95], [4.5, 5.4, 11.09], [1.17, 2.17, 9.31], [1.55, 4.37, 11.1], [1.88, 6.78, 10.0], [9.02, 1.22, 9.61], [6.38, 1.13, 9.94], [6.58, 5.72, 7.89], [7.92, 7.7, 1.03], [8.14, 3.32, 3.25], [7.09, 9.89, 3.28], [7.33, 3.7, 5.57], [8.33, 0.41, 1.17], [3.16, 2.23, 6.77], [4.68, 6.26, 6.25]]}}, "density": {"method": "The volume that VASP's r²SCAN+rVV10 gave after the learned potential's quench.", "known_error": "It was 4% from the measured density (root mean square) in 45 oxide glasses and dense films.", "g_per_cm3": 5.21}, "thermal_conductivity": {"method": "Calculated by the harmonic theory of Allen and Feldman, in r²SCAN+rVV10 without spin, by our plane-wave PAW DFT code. That relaxed the cell's atoms again at its volume, to 0.003 eV/Å, and found its force constants by perturbation theory, at 500 eV and Γ. They were interpolated to 4×4×4 wavevectors, with the long-ranged forces of the Born charges. A mode's diffusivity sums its couplings to the others by the heat flux, and we gave that sum's delta function a Gaussian's standard deviation of 1 meV, which is four spacings of the lower half of the modes. The modes have Bose–Einstein statistics, and the structure is frozen at every temperature. Anharmonicity, the long free paths of sound waves, any electrons' heat and a film's interfaces are left out.", "known_error": "It usually reads low, and it failed its check on films. For about 55 bulk oxide glasses at room temperature, it gave a median 0.8 of the measured value, and 0.65 to 1.1 for eight in ten. About a quarter of those were measured as diffusivities, which we multiplied by our own heat capacities. For 19 oxide and nitride films the median was 0.8 too, but that range was 0.5 to 1.6, and it predicted the changes between one laboratory's films no better than assuming none. In–Zn and In–Ga–Zn oxides read 0.45 to 0.75, and no oxide of Hf or Zr could be checked. Other temperatures are nearly unchecked, and the cold values can be much lower still, as Si₃N₄'s was at 100 K.", "cautions": ["Some of these results are doubtful; see the notes after them."], "at_300_k_w_per_m_k": 0.765, "along_x_y_and_z_at_300_k_w_per_m_k": [0.794, 0.731, 0.771], "by_temperature_w_per_m_k": {"100 K": 0.403, "150 K": 0.543, "200 K": 0.642, "250 K": 0.714, "300 K": 0.765, "400 K": 0.831, "500 K": 0.868, "600 K": 0.891}, "notes_on_the_results": {"cautions": ["In this cell, some interpolated modes away from Γ are imaginary, and are left out."]}}, "dielectric_response": {"method": "Perturbation theory in r²SCAN+rVV10 by our DFT code, on a shifted 2×2×2 mesh, with the ions' part from the harmonic modes at Γ. One soft mode can dominate that part in a cell.", "known_error": "These weren't themselves checked against measurements. In 356 oxide cells both constants were a median 2% above those of a method in VASP, whose static constant erred by about 25% against measured oxides. That one was 1.6 to 1.8 times too high for five of nine films with much La or Zr, and only 0.4 to 0.6 of the four highest measured constants, those of Nb₂O₅, SrTa₂O₆, LaLuO₃ and a bismuth borate.", "electronic_dielectric_constant": 4.52, "static_dielectric_constant": 23.2, "mean_born_charges_e": {"La": 4.49, "Nb": 5.73, "O": -2.43}}, "run_times": ["r²SCAN+rVV10 relaxation, perturbation theory with a field and Allen–Feldman sums in our DFT code (103 atoms): 669 s on 16 vCPUs (AMD EPYC)."]}